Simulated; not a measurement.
{"formula": "ScNi2Zn", "space_group": "I4/mmm", "property": "optical response and colour of a metal", "method": {"name": "r²SCAN", "program": "dft", "known_error": "In our tests on 21 metals, its reflectance near 633 nm missed the measured one by 4 percentage points in the median, but by 19 to 28 in copper, TiN and AuAl₂, and in an earlier test by 38 in VN."}, "notes": ["The spectrum is that of independent particles, without local fields or spin–orbit coupling. The free electrons' damping isn't calculated, but taken as 0.1 eV. The transitions between bands are smeared by 0.1 eV, and their lifetimes, which would smooth peaks and dips, are left out.", "A reflectance is a flat surface's at normal incidence, and the colour is that of its mirror reflection in daylight. They and ε are means over polarisations. The film is free-standing and has that mean ε, and the sunlight is AM1.5G. The sphere is far smaller than the wavelength, and a value for a range is a mean over photon energy. The dip is the lowest clear local minimum from 390 to 750 nm, and its place is only rough.", "The lowest plasmon is taken as the first energy at which ε₁ rises through zero with an ε₂ under 2, or under 5 if that zero is sharp. The strongest peak of energy loss can lie far higher."], "values": {"unscreened_plasma_energy_of_free_electrons_eV": 6.15, "lowest_plasmon_eV": 6.41, "interband_onset_eV": null, "reflectance_percent": {"450 nm": 52, "550 nm": 47, "633 nm": 54, "650 nm": 55}, "permittivity_at_633_nm": {"ε1": -4.1, "ε2": 13}, "dip_in_reflectance": {"wavelength_nm": 540, "reflectance_percent": 47}, "interband_ε2": {"0.5 eV": 18, "0.75 eV": 19, "1 eV": 29, "1.25 eV": 17, "1.5 eV": 12, "2 eV": 12, "3 eV": 8.6, "5 eV": 7.4}, "plasmonic_quality_−ε1/ε2_at_633_nm": 0.31, "colour_CIELAB": {"L*": 75, "a*": 4, "b*": -1, "C*": 4}, "sunlight_absorbed_by_an_opaque_piece_percent": 37, "daylight_through_a_10_nm_film_percent": 33, "absorption_of_a_small_sphere_in_water_um2_per_um3": {"400 to 700 nm": 22, "700 to 1350 nm": 6.4}, "mean_interband_ε2_from_800_to_2500_nm": 19}, "structure": {"cell": {"a": 4.216, "c": 6.014}, "sites": [["Sc", "2a", 0, 0, 0], ["Ni", "4d", 0, 0.5, 0.25], ["Zn", "2b", 0, 0, 0.5]], "relaxed_in": "r²SCAN", "starting_structure": "a calculated one from the Alexandria database"}, "ground_state": {"method": "r²SCAN", "program": "dft", "energy_above_hull_meV_per_atom": 49, "magnetic_order": "none", "kind_of_order_is_decided_in_this_method": false}, "notes_on_the_results": {"notes": ["The free electrons' plasma energy is 6.15 eV (6.1 across c and 6.2 along c). The mean ε₁ first rises through zero at 3.05 eV, but with an ε₂ of 9.0 that is too damped to count as a plasmon. The lowest zero that is sharp, or has little loss, is the plasmon at 6.41 eV. By axis, the lowest plasmons are: 6.41 eV (a zero at 3.05 eV is too damped) across c and 6.42 eV (a zero at 3.04 eV is too damped) along c.", "Up to 8 eV, the mean ε₂ of the transitions between bands has local peaks of 35 at 0.9 eV, 13 at 4.6 eV and 5.0 at 6.6 eV. It is already over 1 at 0.3 eV, the lowest energy that is looked at, so no onset is given. A clear window, in which it stays under 1 just above the plasmon, is looked for only where the plasmon lies under 5 eV.", "Between 0.5 and 5 eV, a small sphere of it in water absorbs with its most prominent peak at 2.89 eV, where its cross-section for each volume is 34 μm² per μm³ and ε is −2.0 + 8.7i. By 5 eV that cross-section has risen further, to 72. The sphere's plasmon needs ε₁ near −3.5 and a small ε₂.", "The remaining notes are on the crystal's structure and ground state.", "The crystal's structure is within 0.1 Å of space group Fm-3m.", "The crystal's relaxation began in space group Pmmn with 8 atoms in the primitive cell, and ended within 0.03 Å of the higher symmetry of space group I4/mmm."]}, "run_times": {"this_property": ["r²SCAN single point with independent-particle optics (4 atoms, 10×10×10 k-mesh, 64 bands, k·p interpolation between the k-points): 42 s on 4 vCPUs (Intel Xeon)."]}}